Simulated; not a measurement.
{"formula": "La3CuGeSe7", "space_group": "P6_3", "property": "relaxed structure and ground state", "method": {"name": "r²SCAN+D3", "program": "dft", "in_general": "The crystal is relaxed with density functional theory in a plane-wave PAW code, using r²SCAN+D3, with spin. That is r²SCAN, a meta-GGA functional, with the D3(BJ) correction for dispersion forces. DFT starts from a learned potential's guess (PET-MAD or PET-OMat) where that lies near the starting structure, and from the starting structure too where the guess goes far. A few collinear magnetic orders are tried wherever a moment survives, and the relaxation keeps the starting symmetry unless such an order lowers it. All this is at 0 K, for perfectly ordered crystals, without zero-point energy, spin–orbit coupling or a Hubbard U. D3 adds an attraction between pairs of atoms, whose strength goes by their elements and their numbers of neighbours. It is used with Becke–Johnson damping and without its three-body term. D4 has one, but its pair terms differ too, since they depend on charges and have other fitted numbers. In the binding between layers, chains or molecules, that difference outweighed the triples in about half of 38 crystals that we compared. For some elements the pairs' strength can change abruptly with the number of neighbours, which put steps of up to 75 meV per atom in the energies of their measured crystals as we scaled the cells. Such steps turned up with Cr, Mn, Fe, Co, Ni, Ge, Mo, Tc, Ru, Pd, In, Sn, W, Re, Tl and Pb, though seldom with some of them."}, "notes": ["The dispersion term of r²SCAN+D3 can change abruptly with an atom's number of neighbours. As we scaled measured crystals' cells, this put steps of up to 5 meV per atom in the energies of some with Ge. We didn't check this crystal or its elements' references for such a step. One could make its cell and energy wrong."], "values": {"volume_Å3_per_atom": 25.44, "density_g_per_cm3": 6.01, "formation_energy_eV_per_atom": -1.65, "band_gap_eV": 1.55, "least_direct_gap_eV": 1.59, "magnetic_order": "none"}, "structure": {"cell": {"a": 10.709, "c": 6.148}, "sites": [["La", "6c", 0.1306, 0.3562, 0], ["Cu", "2a", 0, 0, 0.0279], ["Ge", "2b", "1/3", "2/3", 0.4148], ["Se", "2b", "1/3", "2/3", 0.7924], ["Se", "6c", 0.0926, 0.2523, 0.5167], ["Se", "6c", 0.1007, 0.5799, 0.2643]], "relaxed_in": "r²SCAN+D3", "starting_structure": "a measured one from the Crystallography Open Database", "before_relaxation": {"space_group": "P6_3", "cell": {"a": 10.725, "c": 6.133}, "sites": [["La", "6c", 0.1296, 0.3563, 0], ["Cu", "2a", 0, 0, 0.0308], ["Ge", "2b", "1/3", "2/3", 0.4151], ["Se", "2b", "1/3", "2/3", 0.794], ["Se", "6c", 0.0925, 0.2543, 0.5158], ["Se", "6c", 0.1014, 0.5807, 0.2646]]}}, "measured": ["Measured at an unlisted temperature: a = 10.725 Å and c = 6.133 Å (Journal of Alloys and Compounds 335, 5, 2002; COD 1531982). The relaxed volume is 0.1% smaller. In the measured cell, the relaxed fractional coordinates put every atom within 0.03 Å of its measured place."], "notes_on_the_results": {"notes": ["Relaxed La₃CuGeSe₇: space group P6_3, 24 atoms in the primitive cell, 25.44 Å³ per atom, 6.01 g/cm³", "Neighbours: La has 8 Se at 2.98 to 3.32 Å and 1 Cu at 3.35 Å. Cu has 3 Se at 2.37 Å, 2 Cu at 3.07 Å and 3 La at 3.35 Å [CuSe₃ trigonal plane]. Ge has 4 Se (1 at 2.32 and 3 at 2.37 Å) [GeSe₄ tetrahedron, angles 106 to 113°]. Se1 has 1 Ge at 2.32 Å and 3 La at 3.19 Å. Se2 has 1 Cu at 2.37 Å and 4 La (2 at 2.98, 1 at 3.13 and 1 at 3.32 Å). Se3 has 1 Ge at 2.37 Å and 3 La (1 at 3.04, 1 at 3.15 and 1 at 3.23 Å). The shortest La–Ge distance is 3.88 Å.", "Formation energy: −1.650 eV per atom, from double hcp La (space group P6_3/mmc), fcc Cu (space group Fm-3m), Ge (space group Fd-3m) and trigonal Se (space group P3_121).", "Magnetism: no moments survive from a start with parallel spins.", "Band gap (r²SCAN+D3): 1.55 eV, indirect, from a point near k = (0, 0, 0.14) to a point near k = (0, 0, 0.35). At their nearest, the two edges' k-points lie 0.21 Å⁻¹ apart. The least direct gap is 1.59 eV, at a point near k = (0, 0, 0.32). Here k is in the reciprocal axes of the conventional cell."]}, "run_times": {"this_calculation": ["The learned potential PET-MAD, first guess at the structure, which DFT may not use (24 atoms): 16 s on 4 vCPUs (Intel Xeon).", "r²SCAN+D3 single point, 2 runs (24 atoms): 30 s (96 k-points) and 60 s (36 k-points, spin-polarised) on 16 vCPUs.", "r²SCAN+D3 relaxation (24 atoms, 36 k-points, 6 steps): 46 s on 16 vCPUs (AMD EPYC).", "r²SCAN+D3 single point with band energies, 2 runs (24 atoms, 36 k-points): 18 s (bands at 18 k-points) and 24 s (bands at 38 k-points) on 16 vCPUs (AMD EPYC).", "s-dftd3, D3 dispersion energies at several volumes (24 atoms): 1 s on 4 vCPUs (AMD EPYC).", "Together these used 49 vCPU-minutes."]}}